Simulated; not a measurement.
{"formula": "ScPd2Ag", "space_group": "P4/mmm", "property": "optical response and colour of a metal", "method": {"name": "r²SCAN", "program": "dft", "known_error": "In our tests on 21 metals, its reflectance near 633 nm missed the measured one by 4 percentage points in the median, but by 19 to 28 in copper, TiN and AuAl₂, and in an earlier test by 38 in VN."}, "notes": ["The spectrum is that of independent particles, without local fields or spin–orbit coupling. The free electrons' damping isn't calculated, but taken as 0.1 eV. The transitions between bands are smeared by 0.1 eV, and their lifetimes, which would smooth peaks and dips, are left out.", "A reflectance is a flat surface's at normal incidence, and the colour is that of its mirror reflection in daylight. They and ε are means over polarisations. The film is free-standing and has that mean ε, and the sunlight is AM1.5G. The sphere is far smaller than the wavelength, and a value for a range is a mean over photon energy.", "r²SCAN puts the filled d bands of Ag too high, so any transitions from them begin too low, in a true metal by some tenths of an eV.", "The lowest plasmon is taken as the first energy at which ε₁ rises through zero with an ε₂ under 2, or under 5 if that zero is sharp. The strongest peak of energy loss can lie far higher. Over 8 eV ε₁ often grazes zero, so the plasmon can be many eV wide, and another zero could have counted. Its energy hasn't been tested against measurement."], "values": {"unscreened_plasma_energy_of_free_electrons_eV": 2.64, "least_unscreened_plasma_energy_over_polarisations_eV": 2.42, "polarisation_of_plasmon_and_onset": "across c", "lowest_plasmon_eV": 9.21, "interband_onset_eV": null, "reflectance_percent": {"450 nm": 62, "550 nm": 60, "633 nm": 58, "650 nm": 58}, "permittivity_at_633_nm": {"ε1": 7.7, "ε2": 32}, "interband_ε2": {"0.5 eV": 3.6, "0.75 eV": 18, "1 eV": 28, "1.25 eV": 37, "1.5 eV": 37, "2 eV": 32, "3 eV": 17, "5 eV": 6.3}, "colour_CIELAB": {"L*": 82, "a*": -1, "b*": -1, "C*": 2}, "sunlight_absorbed_by_an_opaque_piece_percent": 42, "daylight_through_a_10_nm_film_percent": 13, "width_of_hyperbolic_range_eV": 0.0, "absorption_of_a_small_sphere_in_water_um2_per_um3": {"400 to 700 nm": 10, "700 to 1350 nm": 2.8}, "mean_interband_ε2_from_800_to_2500_nm": 27}, "structure": {"cell": {"a": 4.134, "c": 3.801}, "sites": [["Sc", "1a", 0, 0, 0], ["Pd", "2e", 0, 0.5, 0.5], ["Ag", "1c", 0.5, 0.5, 0]], "relaxed_in": "r²SCAN", "starting_structure": "a calculated one from the Alexandria database"}, "ground_state": {"method": "r²SCAN", "program": "dft", "energy_above_hull_meV_per_atom": 11, "magnetic_order": "none"}, "notes_on_the_results": {"notes": ["The free electrons' plasma energy is 2.64 eV (2.7 across c and 2.4 along c). The plasmon is given for light polarised across c, where the crystal conducts best. That polarisation's ε₁ first rises through zero at 0.41 eV, but with an ε₂ of 12 that is too damped to count as a plasmon. The lowest zero that is sharp, or has little loss, is the plasmon at 9.21 eV.", "Up to 8 eV, the mean ε₂ of the transitions between bands has a local peak of 38 at 1.4 eV. For light polarised across c, the ε₂ of the transitions between bands is already over 1 at 0.3 eV, the lowest energy that is looked at, so no onset is given. A clear window, in which it stays under 1 just above the plasmon, is looked for only where the plasmon lies under 5 eV.", "The absorption of a small sphere of it in water has no strong, clear peak between 0.5 and 5 eV, but rises to 83 μm² per μm³ by 5 eV. The sphere's plasmon needs ε₁ near −3.5 and a small ε₂.", "From 2.67 eV to 2.83 eV, ε₁ is negative for one polarisation and positive for another, and that is the widest of several such stretches. But to count as hyperbolic it has to be larger in size than ε₂ in both, and no such range is 0.05 eV wide. Within that stretch it comes nearest at 2.76 eV, where ε is −10 + 20i across c and 1.4 + 23i along c."]}, "run_times": {"this_property": ["r²SCAN single point with independent-particle optics (4 atoms, 896 k-points, 448-point k-mesh for the optics, 71 bands, k·p interpolation between the k-points): 41 s on 4 vCPUs (AMD EPYC)."]}}